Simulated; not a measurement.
{"formula": "Rb2TlVI6", "space_group": "R-3", "property": "relaxed structure and formation energy", "method": {"name": "r²SCAN+U+rVV10 (U = 1 eV on V)", "program": "our DFT code", "known_error": "On oxides and halides with a U in our tests, it missed measured formation enthalpies by 0.03 eV per atom and volumes by 2% on average. Its competing phases and elements may have used any of our builds. Put on one zero, their energies agreed within 0.13 meV per atom in nine of ten, but about one magnetic run in fifty ended in another state."}, "notes": ["A learned potential took the relaxation's first steps, and DFT finished it. No distortion of lower symmetry was looked for, except any that an order of spins or orbitals brings, so the crystal may be unstable against one.", "The values with spin–orbit coupling rest on a further run, with no atom moved and the spins started along c. All the others leave it out. In our tests on six compounds, our DFT code and VASP differed by 0.01 eV per atom on average in the coupling's effect on the formation energy.", "The hull is built from a list of measured and predicted phases of these elements, in the same method. Most of those were relaxed by a learned potential and then loosely by DFT, which in a few left the potential's cell as it was.", "The energies of the metals with a U, and of O₂, F₂ and Cl₂, each have a shift that is fitted to measured formation enthalpies.", "The formation energy is relative to bcc Rb, hcp Tl, V's fitted energy and solid I₂.", "Our list of phases has no other structure of this formula, so none was compared.", "Its gap is called direct or indirect in the zone of the magnetic cell, which is twice as large as the crystal's primitive cell and folds its bands.", "In our tests on five chlorides and bromides, the gap in r²SCAN with a U was up to 1.5 eV too narrow.", "r²SCAN+U+rVV10 can choose the wrong magnetic order, or give one to a crystal that really has none."], "caution": "Some of these results are doubtful; see the notes after them.", "structure": {"cell": {"a": 8.728, "c": 19.091}, "sites": [["Rb", "6c", 0, 0, 0.2515], ["Tl", "3a", 0, 0, 0], ["V", "3b", 0, 0, 0.5], ["I", "18f", 0.0448, 0.4391, 0.2494]], "relaxed_in": "r²SCAN+U+rVV10 (U = 1 eV on V)", "before_relaxation": {"source": "a calculated one from the Alexandria database", "space_group": "R-3", "cell": {"a": 8.809, "c": 19.98}, "sites": [["Rb", "6c", 0, 0, 0.2611], ["Tl", "3a", 0, 0, 0], ["V", "3b", 0, 0, 0.5], ["I", "18f", 0.0477, 0.443, 0.2469]]}}, "values": {"formation_energy_eV_per_atom": -1.029, "energy_above_hull_meV_per_atom": 43, "band_gap_eV": 0.97, "gap_is_direct": true, "least_direct_gap_eV": 0.97, "density_g_per_cm3": 4.7, "volume_Å3_per_atom": 41.98, "magnetic_order": "antiferromagnetic", "kind_of_order_is_decided_in_this_method": false, "net_moment_μB_per_formula_unit": 0.0, "formation_energy_with_spin_orbit_eV_per_atom": -1.002, "band_gap_with_spin_orbit_eV": 0.88, "dimensions_of_bonding": 3, "is_polar": false, "nearest_neighbours_Å": {"V–I": 2.79, "Tl–I": 3.36, "Rb–I": 3.65}, "neighbours": {"Rb": "9 I (3 at 3.65, 3 at 3.91 and 3 at 4.35 Å) [3 more I at 5.10 Å]", "Tl": "6 I at 3.36 Å [TlI₆ octahedron, angles 81 to 99°]", "V": "6 I at 2.79 Å [VI₆ octahedron]", "I": "1 V at 2.79 Å, 1 Tl at 3.36 Å and 3 Rb (1 at 3.65, 1 at 3.91 and 1 at 4.35 Å)"}, "lowest_mixture_of_other_formulas": [{"formula": "RbI", "space_group": "Fm-3m", "share_of_atoms": 0.3, "formation_energy_eV_per_atom": -1.71, "structure_is_from": "the Materials Project"}, {"formula": "Tl4VI6", "space_group": "P4/mnc", "share_of_atoms": 0.275, "formation_energy_eV_per_atom": -0.741, "structure_is_by_analogy": true}, {"formula": "VI2", "space_group": "P-3m1", "share_of_atoms": 0.225, "formation_energy_eV_per_atom": -0.774, "structure_is_from": "the Materials Project"}, {"formula": "RbI3", "space_group": "Pnma", "share_of_atoms": 0.2, "formation_energy_eV_per_atom": -0.905, "structure_is_from": "the Materials Project"}], "energy_above_that_mixture_meV_per_atom": 43}, "notes_on_the_results": {"notes": ["Through its 6 I, Tl shares corners with 6 V. Through its 6 I, V shares corners with 6 Tl. That count leaves out Rb.", "The magnetic order is undecided, since the lowest states are too close to rank with confidence. The spins lie 8.1 Å or more apart and hardly couple, so they would be paramagnetic at all but the lowest temperatures.", "Occupations of the d shells' natural orbitals, out of 1 for each spin, with U = 1 eV on V: V, majority 0.99 × 2, 0.37 × 2, 0.13 and minority 0.24 × 2, 0.07, 0.05 × 2.", "The electrons with a U may settle in several states, and this is the lowest that a search found in this cell."]}, "run_times": {"relaxation_and_ground_state": ["The learned potential PET-OMat, first guess at the structure, which DFT may not use (10 atoms): 13 s on 4 vCPUs (AMD EPYC).", "Our DFT code, r²SCAN+U+rVV10 single point (10 atoms, 3×3×3 k-mesh, spin-polarised): 2.7 min on 4 vCPUs (Intel Xeon).", "Our DFT code, r²SCAN+U+rVV10 search for the lowest filling of the orbitals, 2 runs (spin-polarised, light settings): 2.4 min (10 atoms, 9 k-points) and 2.5 min (20 atoms, 4 k-points) on 4 vCPUs (Intel Xeon).", "Our DFT code, r²SCAN+U+rVV10 single point, 8 runs (10 atoms): from 13 s (3×3×3 k-mesh, light settings) to 2.1 min (3×3×3 k-mesh, spin-polarised) on 4 vCPUs (Intel Xeon), summing to 8.8 min.", "Our DFT code, r²SCAN+U+rVV10 single point, 7 runs (spin-polarised): from 6 s (20 atoms, 25 k-points, light settings) to 45 s (10 atoms, 128 k-points) on 16 vCPUs, summing to 2.3 min.", "Our DFT code, r²SCAN+U+rVV10 relaxation, 5 runs (spin-polarised): from 8 s (10 atoms, 128 k-points, 2 steps) to 3.2 min (20 atoms, 64 k-points, 2 steps) on 16 vCPUs, summing to 4.1 min.", "Our DFT code, r²SCAN+U+rVV10 single point with band energies, 3 runs (20 atoms, spin-polarised): from 49 s (18 k-points, bands at 13 k-points) to 3.5 min (64 k-points, bands at 107 k-points) on 16 vCPUs (Intel Xeon), summing to 7.4 min.", "Our DFT code, r²SCAN+U+rVV10+SOC single point with band energies (20 atoms, 18 k-points, bands at 13 k-points): 3.9 min on 16 vCPUs (Intel Xeon).", "Together these used 5.8 vCPU-hours."]}}